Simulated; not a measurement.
{"formula": "Y2O3", "space_group": "P-3m1", "property": "Seebeck coefficient against doping and temperature", "of": {"carriers": "electrons"}, "method": {"name": "Boltzmann equation at a constant relaxation time, on HSE06's bands with spin–orbit coupling, as our own script fitted them to its levels and r²SCAN's", "program": "The DFT code and BoltzTraP2 26.3.1"}, "notes": ["BoltzTraP2 interpolated the bands from 164 k-points that symmetry leaves distinct, and misses further points near the edges by about 1 meV.", "Each mass is that of one parabolic band with as many electrons and the same conductivity or Seebeck coefficient.", "The values without an axis are for grains of all orientations side by side.", "While one sign of carrier conducts, the coefficient depends on how the relaxation time changes with energy, and not on its length. The second set of values has scattering in proportion to the density of states, which in doped crystals missed measurements by more, nearly always falling short, and sometimes had the wrong sign.", "Doping only moves the Fermi level in the static crystal's bands, which is crude at 10²¹ per cm³. Phonon drag and polarons are left out, and whether the crystal can be so doped or so heated isn't calculated.", "The remaining notes are on the crystal's structure and ground state.", "The gap in r²SCAN is typically 20 to 30% too narrow, by our tests."], "caution": "Some of these results are doubtful; see the notes after them.", "values": {"net_doping_per_cm3": [1e+18, 1e+19, 1e+20, 1e+21], "seebeck_coefficient_microvolt_per_K": {"300 K": [-523, -326, -146, -54], "600 K": [-625, -428, -239, -119], "900 K": [-710, -513, -321, -171]}, "seebeck_coefficient_with_scattering_by_density_of_states_microvolt_per_K": {"300 K": [-469, -275, -104, 13], "600 K": [-558, -360, -171, -15], "900 K": [-616, -418, -224, -58]}, "seebeck_coefficient_by_axis_microvolt_per_K": {"a": {"300 K": [-521, -324, -144, -37], "600 K": [-612, -415, -223, -78], "900 K": [-674, -476, -282, -116]}, "c": {"300 K": [-528, -332, -152, -84], "600 K": [-656, -459, -274, -175], "900 K": [-772, -575, -384, -230]}}, "conductivity_over_relaxation_time_1e18_per_ohm_m_s": {"300 K": [0.034, 0.34, 3.3, 26], "600 K": [0.031, 0.31, 3.0, 24], "900 K": [0.026, 0.26, 2.5, 21]}, "conductivity_over_relaxation_time_by_axis_1e18_per_ohm_m_s": {"a": {"300 K": [0.038, 0.38, 3.6, 25], "600 K": [0.033, 0.33, 3.1, 21], "900 K": [0.025, 0.24, 2.3, 16]}, "c": {"300 K": [0.027, 0.27, 2.7, 27], "600 K": [0.027, 0.27, 2.7, 29], "900 K": [0.029, 0.29, 2.9, 31]}}, "fermi_level_above_the_conduction_band_bottom_eV": {"300 K": [-0.09, -0.03, 0.05, 0.24], "600 K": [-0.24, -0.12, 0.01, 0.21], "900 K": [-0.43, -0.25, -0.06, 0.16]}, "conductivity_mass_in_electron_masses": {"300 K": [0.82, 0.82, 0.85, 1.1], "600 K": [0.91, 0.91, 0.94, 1.2], "900 K": [1.1, 1.1, 1.1, 1.3]}, "seebeck_mass_in_electron_masses": {"300 K": [1.3, 1.3, 1.3, 1.8], "600 K": [1.4, 1.4, 1.4, 2.2], "900 K": [1.8, 1.8, 1.9, 2.5]}, "highest_power_factor_over_relaxation_time_1e10_W_per_m_K2_s": {"300 K": 7.3, "600 K": 33, "900 K": 62}, "doping_at_that_power_factor_per_cm3": {"300 K": 1e+21, "600 K": 1e+21, "900 K": 1e+21}, "seebeck_coefficient_at_that_power_factor_microvolt_per_K": {"300 K": -54, "600 K": -119, "900 K": -171}, "with_a_coefficient_of_at_least_100_microvolt_per_K": {"highest_power_factor_over_relaxation_time_1e10_W_per_m_K2_s": {"300 K": 7.1}, "doping_at_that_power_factor_per_cm3": {"300 K": 1e+20}, "seebeck_coefficient_at_that_power_factor_microvolt_per_K": {"300 K": -138}}, "gap_of_these_bands_eV": 5.75}, "structure": {"cell": {"a": 3.656, "c": 5.847}, "sites": [["Y", "2d", "1/3", "2/3", 0.2492], ["O", "1a", 0, 0, 0], ["O", "2d", "1/3", "2/3", 0.6467]], "relaxed_in": "r²SCAN", "starting_structure": "a calculated one from the Open Quantum Materials Database"}, "ground_state": {"method": "r²SCAN", "program": "dft", "energy_above_hull_meV_per_atom": 55, "magnetic_order": "none"}, "notes_on_the_results": {"notes": ["The bands are r²SCAN's, corrected by a fit to HSE06's own levels at 65 k-points. Near the edges the fit misses a point that is left out of it by about 3 meV, on average.", "The bands have a gap of 5.75 eV, against a gap of 4.70 eV in r²SCAN with spin–orbit coupling.", "Within 0.3 eV of their bottom, the conduction bands have minima at K (2 valleys), at M (3 valleys, 0.28 eV higher) and at Γ (one valley, 0.28 eV higher). Valleys with a barrier of under 15 meV between them count as one.", "The highest power factor is sought among the dopings of 10¹⁷ to 10²¹ per cm³ that give the coefficient the carriers' own sign, and leave the Fermi level within 0.5 eV of the gap. At 300, 600 and 900 K it is still rising at one of those limits. At 300 K its coefficient is under 100 μV/K in size, so the carriers' own conduction of heat would leave a poor thermoelectric.", "The remaining notes are on the crystal's structure and ground state.", "The crystal lies 55 meV per atom above another structure of this formula, a measured one (COD 1513300) in space group Ia-3."], "on_the_method": {"known_error": "In our only tests with gaps over 1 eV in r²SCAN, on three oxides and TiCoSb, whose gaps reach 2.2 eV, it fell short of all 14 measured coefficients, typically by a third."}}, "run_times": {"this_property": ["r²SCAN+SOC single point with band energies, 3 runs (5 atoms, 196 k-points): from 6 s (bands at 31 k-points) to 16 s (bands at 80 k-points) on 4 vCPUs (AMD EPYC), summing to 32 s.", "r²SCAN+SOC single point with band energies (5 atoms, 196 k-points, bands at 93 k-points): 6 s on 16 vCPUs (AMD EPYC).", "Gaussian-process model of a hybrid's correction to the bands, 3 runs: 1 s each on 4 vCPUs (Intel Xeon), summing to 3 s.", "HSE06+SOC single point with band energies, 2 runs (5 atoms, 100 k-points, light settings): 27 s (bands at 20 k-points) and 28 s (bands at 28 k-points) on 16 vCPUs (AMD EPYC).", "BoltzTraP2, band interpolation and Boltzmann transport (5 atoms, 7 bands, 164 irreducible k-points): 8 s on 4 vCPUs (Intel Xeon).", "BoltzTraP2, band interpolation and search for valleys (5 atoms, 7 bands, 164 irreducible k-points): 2 s on 4 vCPUs (Intel Xeon).", "Together these used 19 vCPU-minutes."]}}